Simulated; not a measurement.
{"formula": "SrZr(PO4)2", "space_group": "P-1", "property": "quasiparticle band gap", "method": {"name": "G₀W₀ from r²SCAN, without phonons or spin–orbit coupling, but for the values that name the coupling", "program": "dft", "known_error": "In our tests on 47 oxides of early transition metals, G₀W₀ from r²SCAN was nearly always too wide: by 0.3 eV on average against ten band gaps, and by 1.2 against 37 edges of absorption. With Ti, V or Cr that is probably partly because our basis is incomplete."}, "notes": ["For the gap with spin–orbit coupling, each band edge is moved as the coupling moves it in r²SCAN.", "Excitons absorb light below this gap: by some tens of meV in a covalent semiconductor, by up to several tenths of an eV in an oxide, and by 1 to 4 eV where molecular ions or separate groups, such as NO₂⁻ or VO₄³⁻, hold them.", "The DFT code gives the quasiparticle levels, and our own scripts extrapolate them in plane waves and k-points and interpolate them onto a denser mesh of k-points.", "Coordinates of k are in the reciprocal axes of the conventional cell."], "structure": {"cell": {"a": 5.143, "b": 7.753, "c": 7.911, "alpha": 92.6, "beta": 95.97, "gamma": 90.35}, "sites": [["Sr", "2i", 0.1988, 0.0241, 0.2705], ["Zr", "2i", 0.1614, 0.5268, 0.2224], ["P", "2i", 0.2847, 0.2492, 0.872], ["P", "2i", 0.2995, 0.7098, 0.6251], ["O", "2i", 0.0617, 0.6858, 0.7281], ["O", "2i", 0.0878, 0.2574, 0.7091], ["O", "2i", 0.192, 0.4175, 0.9663], ["O", "2i", 0.2387, 0.0872, 0.961], ["O", "2i", 0.2697, 0.5803, 0.4732], ["O", "2i", 0.3105, 0.8971, 0.5778], ["O", "2i", 0.4301, 0.7266, 0.1679], ["O", "2i", 0.4518, 0.3335, 0.2594]], "relaxed_in": "r²SCAN", "starting_structure": "a calculated one from the Materials Project"}, "values": {"band_gap_eV": 7.46, "gap_type": "indirect, but nearly direct", "valence_top_at": "zone-boundary point k = (0, 0.5, 0)", "conduction_bottom_at": "zone-boundary point k = (0, 0, 0.5)", "least_direct_gap_eV": 7.54, "least_direct_gap_at": "zone-boundary point k = (0, 0.5, 0)", "numerical_error_eV": 0.08, "quasiparticle_weight_at_valence_top": 0.79, "quasiparticle_weight_at_conduction_bottom": 0.82, "gap_between_the_same_states_in_r²SCAN_eV": 4.86, "gap_between_the_same_states_with_bare_exchange_eV": 16.3, "band_gap_with_spin_orbit_eV": 7.46, "gap_type_with_spin_orbit": "indirect", "least_direct_gap_with_spin_orbit_eV": 7.54}, "ground_state": {"method": "r²SCAN", "program": "dft", "energy_above_hull_meV_per_atom": 5, "band_gap_eV": 4.86, "magnetic_order": "none"}, "notes_on_the_results": {"notes": ["On 16 k-points, with the screening and the empty bands cut off at 100 eV, G₀W₀'s gap is an unconverged 7.11 eV. Extrapolating the mesh, from 8 and 16 points, changes that by −0.01 eV. Extrapolating the basis, by runs with harder PAW files and cutoffs of up to 260 eV on a coarser mesh, and by a remainder that is fitted to higher cutoffs in small cells, changes it by +0.37 eV. The numerical error is about ±0.08 eV, mostly from the basis.", "Spin–orbit coupling changes r²SCAN's gap by under 0.02 eV."]}, "run_times": {"this_property": ["G₀W₀@r²SCAN quasiparticle energies with their ground state, 4 runs (24 atoms): from 12 s (2 k-points, 792 bands, 100 eV screening cutoff) to 43 s (2 k-points, 1,588 bands, 165 eV screening cutoff) on 4 vCPUs, summing to 2.0 min.", "G₀W₀@r²SCAN quasiparticle energies with their ground state, 2 runs (24 atoms): 42 s (16 k-points, 792 bands, 100 eV screening cutoff) and 59 s (2 k-points, 3,063 bands, 260 eV screening cutoff) on 16 vCPUs (AMD EPYC).", "r²SCAN single point with band energies, 2 runs (24 atoms, 36 k-points): 9 s (bands at 1 k-point) and 11 s (bands at 5 k-points) on 4 vCPUs (Intel Xeon 6975P-C).", "r²SCAN+SOC single point with band energies (24 atoms, 36 k-points, with a search for the band edges over many further k-points): 20 s on 16 vCPUs (AMD EPYC).", "Together these used 42 vCPU-minutes."]}}